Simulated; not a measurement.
{"formula": "CsLiFe2I8", "space_group": "P-3", "property": "refractive index and optical absorption", "method": {"name": "r²SCAN+U+rVV10 by independent particles, moved to HSE06's gap, without excitons, local fields, phonons or spin–orbit coupling", "program": "dft", "known_error": "We have no test on magnets, and in our tests on 54 other crystals with direct gaps over 1.2 eV, it missed the refractive index measured below the gap by 3% on average."}, "notes": ["In a magnet one shift for all transitions is crude, and those within an ion's own shell, which colour many such crystals, are missing. Its magnetic order, with its orbitals, has less symmetry than the given structure, and so adds to any difference between polarisations. Domains, or warmth, would average that part out. If p, d or f levels of I form a band edge, spin–orbit coupling mixes them, which can brighten a weak or forbidden transition, though not one that parity forbids.", "Spin–orbit coupling, which is left out, narrows the band gap by an estimated 0.16 eV, and may move the onsets by as much.", "The onsets share the error of HSE06's gap. In our tests on 44 magnetic insulators of 3d metals, HSE06 missed the measured gap, mostly an edge of absorption, by 0.7 eV on average, and was usually too wide.", "The remaining notes are on the crystal's structure and ground state.", "In our tests on five chlorides and bromides, the gap in r²SCAN with a U was up to 1.5 eV too narrow.", "With spin–orbit coupling a gap in r²SCAN+U+rVV10 is usually too narrow, so it needn't be nearer the real one than the gap without.", "r²SCAN+U+rVV10 can choose the wrong magnetic order, or give one to a crystal that really has none."], "caution": "Some of these results are doubtful; see the notes after them.", "structure": {"cell": {"a": 7.228, "c": 10.267}, "sites": [["Cs", "1a", 0, 0, 0], ["Li", "1b", 0, 0, 0.5], ["Fe", "2d", "1/3", "2/3", 0.2529], ["I", "2d", "1/3", "2/3", 0.0043], ["I", "6g", -0.0048, 0.3288, 0.3286]], "relaxed_in": "r²SCAN+U+rVV10 (U = 2.5 eV on Fe)", "starting_structure": "a calculated one from the Alexandria database"}, "values": {"refractive_index_at_long_wavelengths": 2.16, "electronic_permittivity": 4.69, "refractive_index_at_589_nm": 2.5, "refractive_index_at_589_nm_by_polarisation": {"across c": 2.51, "along c": 2.49}, "birefringence_at_long_wavelengths": 0.015, "birefringence_at_589_nm": 0.026, "abbe_number": null, "onset_of_direct_absorption_at_1_per_μm_eV": 2.34, "onset_above_band_gap_eV": 0.11, "onset_of_direct_absorption_at_10_per_μm_eV": 2.47, "direct_absorption_at_589_nm_per_μm": 0, "efficiency_of_an_ideal_solar_cell_0.5_μm_thick_by_direct_absorption_percent": 15.1}, "ground_state": {"method": "r²SCAN+U+rVV10", "program": "dft", "energy_above_hull_meV_per_atom": 42, "magnetic_order": "antiferromagnetic"}, "notes_on_the_results": {"notes": ["Every transition is moved up by 0.73 eV, which makes the least direct gap 2.28 eV, as in HSE06. The band gap in HSE06 is 2.24 eV, and without phonons nothing is absorbed between the two.", "The transition across r²SCAN+U+rVV10's least direct gap is weak: its Kane energy 2|p|²/m is 0.03 eV, as a mean over polarisations (0.02 across c and 0.03 along c). That is summed over the 3 transitions within about 0.03 eV of the lowest. No transition at that point up to 3.0 eV higher has a mean Kane energy of 1 eV.", "The polarisations' onsets lie close together: their spread, from where one reaches 1 per μm to where all do, is 0.03 eV.", "Up to 9 eV, the mean ε₂, smoothed by 0.1 eV, has peaks of 5.0 at 2.9 eV, 2.5 at 5.8 eV and 7.1 at 7.7 eV.", "The mean index rises by 0.6260 from 656 to 486 nm, for an Abbe number of 2.4, which doesn't count, since the crystal absorbs at or near those wavelengths.", "Sunlight (AM1.5G) offers 10.0 mA/cm² above the band gap of 2.24 eV, of which a film 500 nm thick on a mirror, with no reflection at its front, absorbs 8.5. With only the radiative loss of a perfect absorber with that gap, a film's efficiency would be 15.1%.", "The order of its spins splits polarisations that the given structure makes alike, so the spread of the onsets is unsure, and the birefringence may owe something to that order.", "The remaining notes are on the crystal's structure and ground state.", "The ground state's band edges weren't searched for again with spin–orbit coupling, so its gap with that may be too wide."]}, "run_times": {"this_property": ["HSE06 single point with band energies (24 atoms, 6 k-points, bands at 8 k-points, spin-polarised): 3.9 min on 32 vCPUs (Intel Xeon).", "r²SCAN+U+rVV10 single point with independent-particle optics (24 atoms, 72 k-points, 355 bands, k·p interpolation between the k-points, spin-polarised): 12 min on 16 vCPUs (Intel Xeon).", "r²SCAN+U+rVV10 single point with independent-particle optics (24 atoms, 72 k-points, 1 k-point for the optics, 71 empty bands, spin-polarised): 4.5 min on 16 vCPUs (Intel Xeon).", "Together these used 6.5 vCPU-hours."]}}